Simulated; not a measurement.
{"formula": "InSn2Se3", "space_group": "Immm", "property": "relaxed structure and formation energy", "method": {"name": "r²SCAN+rVV10", "program": "dft"}, "notes": ["A learned potential took the relaxation's first steps, and DFT finished it. No distortion of lower symmetry was looked for, except any that an order of spins or orbitals brings, so the crystal may be unstable against one.", "The values with spin–orbit coupling rest on a further run, with no atom moved. All the others leave it out.", "The hull is built from a list of measured and predicted phases of these elements, in the same method. Most of those were relaxed by a learned potential and then loosely by DFT, which in a few left the potential's cell as it was.", "The states at the Fermi level are averaged over about 0.1 eV.", "A label such as Se1 counts that element's sites, in the structure's order.", "The formation energy is relative to fcc In, grey Sn and trigonal Se.", "Our list of phases has no other structure of this formula, so none was compared."], "structure": {"cell": {"a": 4.202, "b": 5.906, "c": 12.655}, "sites": [["In", "2a", 0, 0, 0], ["Sn", "4i", 0, 0, 0.3319], ["Se", "2d", 0.5, 0, 0.5], ["Se", "4j", 0.5, 0, 0.1651]], "relaxed_in": "r²SCAN+rVV10", "before_relaxation": {"source": "a calculated one from the Alexandria database", "space_group": "Immm", "cell": {"a": 4.284, "b": 5.959, "c": 12.796}, "sites": [["In", "2a", 0, 0, 0], ["Sn", "4i", 0, 0, 0.3317], ["Se", "2d", 0.5, 0, 0.5], ["Se", "4j", 0.5, 0, 0.1661]]}}, "values": {"formation_energy_eV_per_atom": -0.461, "energy_above_hull_meV_per_atom": 76, "cohesive_energy_eV_per_atom": 3.41, "band_gap_eV": 0.0, "states_at_fermi_level_per_eV_per_atom": 0.23, "unenhanced_sommerfeld_coefficient_mJ_per_K2_per_mol_of_atoms": 0.55, "density_g_per_cm3": 6.23, "volume_Å3_per_atom": 26.17, "magnetic_order": "none", "formation_energy_with_spin_orbit_eV_per_atom": -0.452, "band_gap_with_spin_orbit_eV": 0.0, "states_at_fermi_level_with_spin_orbit_per_eV_per_atom": 0.24, "dimensions_of_bonding": 3, "is_polar": false, "nearest_neighbours_Å": {"In–Se": 2.95, "Sn–Se": 2.95}, "neighbours": {"In": "6 Se (2 at 2.95 and 4 at 2.96 Å) [InSe₆ octahedron]", "Sn": "6 Se (2 at 2.95, 2 at 2.98 and 2 at 2.99 Å) [SnSe₆ octahedron]", "Se1": "2 In at 2.95 Å and 4 Sn at 2.99 Å", "Se2": "4 Sn (2 at 2.95 and 2 at 2.98 Å) and 2 In at 2.96 Å"}, "lowest_mixture_of_other_formulas": [{"formula": "SnSe", "space_group": "Pnma", "share_of_atoms": 0.667, "formation_energy_eV_per_atom": -0.478, "structure_is_from": "the Materials Project"}, {"formula": "InSe", "space_group": "R3m", "share_of_atoms": 0.333, "formation_energy_eV_per_atom": -0.654, "structure_is_from": "the Materials Project"}], "energy_above_that_mixture_meV_per_atom": 76}, "notes_on_the_results": {"notes": ["Through its 6 Se, In shares edges with 2 In and 10 Sn, and corners with 2 In (In–Se–In 180°) and 4 Sn. Through its 6 Se, Sn shares edges with 5 In and 7 Sn, and corners with 2 In and 4 Sn (Sn–Se–Sn 179 to 180°).", "No lower state came from starting with parallel or opposed spins."], "on_the_method": {"known_error": "On compounds with a large volume per atom in our tests, it missed measured formation enthalpies by 0.06 eV per atom and volumes by 1.7% on average. Its competing phases and elements may have used any of our builds. Put on one zero, their energies agreed within 0.13 meV per atom in nine of ten, but about one magnetic run in fifty ended in another state."}}, "run_times": {"relaxation_and_ground_state": ["The learned potential PET-MAD, first guess at the structure, which DFT may not use (6 atoms): 10 s on 4 vCPUs (AMD EPYC).", "r²SCAN+rVV10 single point, 8 runs (6 atoms): from 8 s (64 k-points, spin-polarised) to 17 s (560 k-points) on 4 vCPUs (AMD EPYC), summing to 86 s.", "r²SCAN+rVV10 single point, 4 runs (12 atoms, spin-polarised, light settings): from 5 s (96 k-points) to 9 s (120 k-points) on 16 vCPUs (AMD EPYC), summing to 30 s.", "r²SCAN+rVV10 relaxation (6 atoms, 243 k-points, 5 steps): 8 s on 16 vCPUs (AMD EPYC).", "r²SCAN+rVV10 single point with band energies (6 atoms, 320 k-points, bands at 233 k-points): 8 s on 16 vCPUs (AMD EPYC).", "r²SCAN+rVV10 single point with density of states (6 atoms, 135 k-points, 1,080-point k-mesh for the density of states): 9 s on 16 vCPUs (AMD EPYC).", "r²SCAN+rVV10+SOC single point with density of states (6 atoms, 135 k-points, 1,080-point k-mesh for the density of states): 14 s on 16 vCPUs (AMD EPYC).", "Together these used 25 vCPU-minutes."]}}